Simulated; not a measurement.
{"material": "amorphous Sn₆₅Ga₃₅ oxide", "nominal_atomic_percent": {"Ga": 12.39, "O": 64.6, "Sn": 23.01}, "how_its_cells_were_made": "The learned potential PET-MAD-S 1.6 cooled 6 melts of about 98 atoms (starting temperature 3300 to 3900 K) at 74 to 86 K/ps, with its pressure corrected to DFT's, to 45% of their starting temperature, and then to 300 K in a few ps. VASP, in r²SCAN+rVV10 without spin, then relaxed each glass's atoms and volume at 0 K. Springs kept the hot anions from pairing. So fast a quench leaves more disorder than a real glass has, and the composition may really crystallise or unmix.", "cell": "Number 1 of 6. One cell's values scatter about the glass's.", "atoms_in_the_cell": {"Ga": 12, "O": 64, "Sn": 23}, "structure": {"method": "A learned potential's quench, last relaxed in r²SCAN+rVV10 by our DFT code.", "cubic_cell_side_angstrom": 10.698, "positions_angstrom": {"Ga": [[9.65, 3.07, 8.91], [10.16, 5.83, 9.57], [9.97, 9.77, 7.55], [9.15, 7.77, 3.0], [6.08, 9.14, 2.63], [0.26, 10.57, 3.24], [1.63, 2.86, 3.48], [2.91, 5.59, 9.37], [2.1, 0.37, 7.12], [4.91, 6.89, 0.36], [5.58, 10.63, 10.44], [1.62, 4.08, 6.77]], "O": [[4.34, 1.27, 3.49], [2.06, 8.08, 5.6], [4.33, 2.82, 6.33], [10.65, 2.76, 2.42], [1.36, 2.82, 5.38], [10.31, 8.04, 7.19], [8.83, 8.8, 1.33], [8.88, 4.87, 8.6], [7.83, 0.9, 1.91], [6.06, 0.61, 7.17], [0.29, 0.41, 6.64], [1.11, 5.75, 6.22], [6.97, 7.55, 8.88], [7.47, 8.5, 3.66], [10.51, 0.22, 1.41], [0.27, 3.2, 7.62], [6.22, 8.1, 1.02], [1.09, 5.89, 8.81], [7.2, 5.57, 10.67], [2.84, 0.17, 0.36], [9.49, 0.95, 4.45], [7.17, 10.36, 9.43], [8.47, 6.26, 2.03], [4.22, 5.96, 5.66], [3.7, 8.24, 0.72], [9.3, 3.75, 5.1], [5.37, 10.62, 1.57], [10.46, 4.79, 0.31], [5.44, 8.61, 6.17], [5.05, 5.76, 1.83], [0.98, 4.75, 3.43], [3.53, 3.94, 3.6], [4.77, 9.52, 9.2], [3.08, 7.38, 8.61], [3.41, 0.02, 5.94], [6.83, 5.61, 6.65], [0.24, 7.0, 2.47], [6.19, 2.66, 4.59], [6.68, 5.2, 3.99], [8.3, 2.44, 10.12], [5.34, 1.61, 9.71], [2.66, 1.57, 8.51], [1.77, 9.58, 8.19], [2.8, 6.84, 3.45], [9.54, 6.56, 4.54], [8.21, 9.68, 6.73], [9.97, 9.18, 3.98], [4.42, 9.03, 3.45], [4.87, 5.78, 9.59], [1.25, 8.38, 0.0], [2.67, 5.75, 0.66], [9.88, 10.45, 9.23], [8.72, 2.02, 7.53], [6.49, 0.12, 4.25], [8.38, 3.63, 2.07], [0.12, 2.22, 10.25], [3.07, 4.44, 7.85], [5.64, 3.25, 1.66], [9.59, 7.54, 9.89], [6.2, 3.52, 8.33], [1.74, 9.3, 2.57], [1.72, 0.92, 3.54], [3.39, 3.53, 10.22], [2.48, 2.61, 1.68]], "Sn": [[4.98, 4.31, 4.95], [10.11, 4.76, 2.2], [4.26, 2.89, 8.42], [5.01, 1.06, 5.49], [10.26, 9.4, 0.08], [1.02, 6.52, 4.41], [9.35, 1.93, 1.13], [8.28, 10.06, 4.77], [6.8, 5.44, 8.65], [6.24, 1.66, 2.77], [8.22, 5.31, 5.34], [6.36, 9.25, 7.79], [2.04, 1.97, 10.49], [7.87, 7.48, 0.13], [4.0, 7.82, 5.03], [2.91, 9.12, 9.73], [3.22, 10.63, 2.52], [7.13, 1.62, 8.65], [6.89, 4.91, 1.94], [1.43, 7.45, 7.46], [2.07, 7.48, 1.69], [10.13, 2.17, 5.98], [3.74, 4.18, 1.59]]}}, "density": {"method": "The volume that VASP's r²SCAN+rVV10 gave after the learned potential's quench.", "known_error": "It was 4% from the measured density (root mean square) in 45 oxide glasses and dense films.", "g_per_cm3": 6.23}, "thermal_conductivity": {"method": "Calculated by the harmonic theory of Allen and Feldman, in r²SCAN+rVV10 without spin, by our plane-wave PAW DFT code. That relaxed the cell's atoms again at its volume, to 0.003 eV/Å, and found its force constants by perturbation theory, at 500 eV and Γ. They were interpolated to 4×4×4 wavevectors, with the long-ranged forces of the Born charges. A mode's diffusivity sums its couplings to the others by the heat flux, and we gave that sum's delta function a Gaussian's standard deviation of 1.1 meV, which is four spacings of the lower half of the modes. The modes have Bose–Einstein statistics, and the structure is frozen at every temperature. Anharmonicity, the long free paths of sound waves, any electrons' heat and a film's interfaces are left out.", "known_error": "It usually reads low, and it failed its check on films. For about 55 bulk oxide glasses at room temperature, it gave a median 0.8 of the measured value, and 0.65 to 1.1 for eight in ten. About a quarter of those were measured as diffusivities, which we multiplied by our own heat capacities. For 19 oxide and nitride films the median was 0.8 too, but that range was 0.5 to 1.6, and it predicted the changes between one laboratory's films no better than assuming none. In–Zn and In–Ga–Zn oxides read 0.45 to 0.75, and no oxide of Hf or Zr could be checked. Other temperatures are nearly unchecked, and the cold values can be much lower still, as Si₃N₄'s was at 100 K.", "at_300_k_w_per_m_k": 0.81, "along_x_y_and_z_at_300_k_w_per_m_k": [0.826, 0.796, 0.807], "by_temperature_w_per_m_k": {"100 K": 0.432, "150 K": 0.578, "200 K": 0.682, "250 K": 0.756, "300 K": 0.81, "400 K": 0.877, "500 K": 0.914, "600 K": 0.936}}, "dielectric_response": {"method": "Perturbation theory in r²SCAN+rVV10 by our DFT code, on a shifted 2×2×2 mesh, with the ions' part from the harmonic modes at Γ. One soft mode can dominate that part in a cell.", "known_error": "These weren't themselves checked against measurements. In 356 oxide cells both constants were a median 2% above those of a method in VASP, whose static constant erred by about 25% against measured oxides. That one was 1.6 to 1.8 times too high for five of nine films with much La or Zr, and only 0.4 to 0.6 of the four highest measured constants, those of Nb₂O₅, SrTa₂O₆, LaLuO₃ and a bismuth borate.", "electronic_dielectric_constant": 4.16, "static_dielectric_constant": 14.1, "mean_born_charges_e": {"Ga": 3.12, "O": -2.05, "Sn": 4.07}}, "run_times": ["r²SCAN+rVV10 relaxation, perturbation theory with a field and Allen–Feldman sums in our DFT code (99 atoms): 610 s on 16 vCPUs (AMD EPYC)."]}